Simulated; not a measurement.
{"formula": "BaZnH4", "space_group": "I4_1/amd", "property": "orbital make-up of the electronic states", "method": {"name": "r²SCAN, with Löwdin's projections of the states", "program": "our DFT code", "known_error": "In our tests on 61 crystals, our DFT code and VASP agreed within 0.05 eV on a centre and 1 point on a share nine times in ten, but another choice of orbitals often changes a share by 10 to 60% of itself, and typically moves a centre by 0.1 eV, or by 0.3 for an early metal's d and 0.7 for a metal's p."}, "notes": ["Our DFT code projects the states on free atoms' orbitals, made orthogonal by Löwdin's method, and our own script averages over energy, so counts and shares are approximate.", "A shell's centre is the mean energy of the middle 80% of its filled states, over all its element's atoms, and its marks are the means around their 10% and 90% points. Its count includes its share of the bonds, so a formally empty shell has one too.", "In our tests against measurement (in arXiv:1505.05245 and arXiv:2007.11150), r²SCAN put the d states of Zn and Cd 1.6 to 3.2 eV too high.", "Energies are from the valence-band top, and states are counted down to −12 eV, or −17 for Ba 5p and Zn 3d. A shell may have gaps between its marks, so its centre is a mean and needn't be a level. Weight in a distant band can pull a mark far out, and the centre too.", "The shares of the highest filled and the lowest empty state are means over any states that are degenerate with them. Those within 0.3 eV can differ, since a flatter band nearby can outweigh that state.", "The rest of the states lies in shells that aren't named, such as most elements' outer s, or in no orbital, as between the atoms. Most metals' empty p shells aren't projected on, so their neighbours' counts and shares take in part of that weight.", "The empty d shell of Ba is projected on for the shares, and not for the counts.", "The d shell of Ba is wide enough to take in part of the neighbours' states, so its weight in the filled states can be too high.", "These states are calculated without spin–orbit coupling, which would split Ba 5p.", "The remaining notes are on the crystal's structure and ground state.", "The gap in r²SCAN is typically 20 to 30% too narrow, by our tests."], "caution": "The crystal's structure or ground state is in some doubt; see the notes after the results.", "values": {"filled_shells": {"Ba 5p": {"electrons_per_atom": 6.0, "centre_eV": -12.26, "lower_mark_eV": -12.6, "upper_mark_eV": -11.8}, "Zn 3d": {"electrons_per_atom": 10.0, "centre_eV": -5.73, "lower_mark_eV": -6.0, "upper_mark_eV": -4.7}, "H 1s": {"electrons_per_atom": 1.6, "centre_eV": -2.36, "lower_mark_eV": -5.7, "upper_mark_eV": -0.6}}, "shares_within_0.3_eV_of_the_valence_band_top_percent": {"H 1s": 81, "Zn 3d": 7, "Ba 5d": 6, "the rest": 6}, "shares_within_0.3_eV_of_the_conduction_band_bottom_percent": {"Ba 5d": 84, "H 1s": 2, "Zn 3d": 1, "the rest": 13}, "shares_of_the_highest_filled_state_percent": {"H 1s": 84, "Zn 3d": 7, "Ba 5d": 4, "the rest": 5}, "shares_of_the_lowest_empty_state_percent": {"Ba 5d": 87, "Zn 3d": 1, "the rest": 12}}, "structure": {"origin_choice": 2, "cell": {"a": 5.032, "c": 13.236}, "sites": [["Ba", "4a", 0, 0.75, 0.125], ["Zn", "4b", 0, 0.25, 0.375], ["H", "16h", 0, 0.0212, 0.6919]], "relaxed_in": "r²SCAN", "starting_structure": "a calculated one, made by putting other elements into a structure from the Materials Project or the Crystallography Open Database and relaxing it with the learned potential PET-OMat"}, "ground_state": {"method": "r²SCAN", "program": "our DFT code", "energy_above_hull_meV_per_atom": 38, "magnetic_order": "none"}, "notes_on_the_results": {"notes": ["The highest energy at which Ba 5p holds most of the states is −11.99 eV, and the next band begins 5.55 eV above that.", "The remaining notes are on the crystal's structure and ground state.", "The crystal lies 38 meV per atom above another structure of this formula, one from Alexandria in space group Pnma."]}, "run_times": {"this_property": ["Our DFT code, r²SCAN single point with density of states, 2 runs (12 atoms, 6×6×6 k-mesh, 12×12×12 k-mesh for the density of states): 6 s each on 16 vCPUs (AMD EPYC).", "Of these, the runs added for the analysis of the shells (methods run: r²SCAN) used 96 vCPU-seconds.", "Of these, the runs added for the analysis of the band edges (methods run: r²SCAN) used 96 vCPU-seconds.", "A calculation may also rest on runs that weren't added for it."]}}